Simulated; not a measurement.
{"material": "amorphous Lu₀.₇Mg₀.₃O₁.₃₅ on 4H-SiC", "family": "amorphous insulators on GaN and silicon carbide", "design": {"channel": "4H-SiC", "host": "Lu", "guest": "Mg", "share": 0.3, "nitrogen": 0}, "what": "one cell of amorphous Lu₀.₇Mg₀.₃O₁.₃₅", "formula": "Lu32Mg14O62", "method": "Quenched from the melt with the learned potential PET-MAD, which also gave the vibrations, and relaxed with its cell in r²SCAN (our DFT code). The gap with vibrations is from one snapshot, so its difference from the gap at rest is noisy. A gap is at Γ. It passes over one filled level for every 20 anions, and up to as many empty ones that are spread over fewer than ten atoms. The optical permittivity is from r²SCAN in VASP.", "check_against_measurements": {"summary": "Barriers for holes were compared with 18 photoemission values from three groups, mostly of simple oxides on GaN. A change of insulator within one group's values was 0.63 eV off, against 1.03 eV for predicting no change, but among the metal oxides alone it was hardly better than predicting no change. Barriers for electrons failed the same check (1.6 eV off, no better than no change), and oxynitrides, the interface's own dipole and the other properties are unchecked.", "properties": {"barrier for holes": {"bar": "missed, with an error in a change of 0.63 eV, where 0.5 was allowed and predicting no change gives 1.03", "least_change_taken_as_resolved": "0.65 eV"}}, "failed": {"barrier for electrons": "an error in a change of 1.63 eV, against a bar of 0.50 and 1.60 for predicting no change"}}, "known_limit": "Against 12 measured cases on GaN and SiC, ten of this method's conduction edges were within about 0.8 eV, as often high as low. MgO's was about 3 eV too low, and that of an oxide of Al and Ti 1.5 eV too high. So a change in the barrier for electrons between insulators was no better than predicting none.", "caveats": ["By our own rule, a cell is partly crystallised if its cations' strongest Bragg peak is over half a perfect crystal's. Glassy ones have 0.15 to 0.4 of it, and some lie between.", "The hybrid's gaps of these glasses can miss those of real films by about 2 eV either way. Silica's is 9.9 eV against a measured 8.9 (Afanas'ev and Stesmans, 2000), and MgO's barriers on GaN are 2.3 eV for holes and 0.1 for electrons, against a measured 1.2 and 2.8 (Supardan and colleagues, 2019)."], "quench_ps": 14.4, "partly_crystallised": false, "density_g_cm3": 7.926, "optical_permittivity_zz": 3.52, "gap_ev": {"r2scan": 3.567, "hse06": 4.676, "dielectric_dependent_pbe0": 5.721, "dielectric_dependent_pbe0_with_vibrations": 5.532}, "cations": {"Lu": {"anions_around": 6.281, "median_bond_angstrom": 2.233}, "Mg": {"anions_around": 4.357, "median_bond_angstrom": 2.01}}, "largest_force_left_ev_angstrom": 0.022, "structure_from_learned_potential": {"lattice_angstrom": [[11.296, 0.0, 0.0], [0.0, 11.296, 0.0], [0.0, 0.0, 11.296]], "sites_fractional": [["Mg", 0.4541, 0.6602, 0.4838], ["O", 0.3761, 0.7151, 0.333], ["O", 0.1682, 0.5111, 0.1487], ["Lu", 0.0823, 0.3284, 0.1688], ["Lu", 0.8203, 0.1754, 0.0972], ["Mg", 0.9893, 0.8845, 0.0427], ["O", 0.167, 0.1772, 0.2344], ["Lu", 0.5535, 0.4087, 0.4321], ["Lu", 0.3494, 0.3773, 0.6645], ["O", 0.4176, 0.9489, 0.8595], ["Lu", 0.8061, 0.2417, 0.3994], ["O", 0.8146, 0.7561, 0.4415], ["Mg", 0.8148, 0.255, 0.8376], ["Lu", 0.7799, 0.9006, 0.8626], ["Lu", 0.2388, 0.8174, 0.4279], ["Lu", 0.7167, 0.9011, 0.1611], ["Mg", 0.806, 0.7421, 0.6195], ["Mg", 0.046, 0.6287, 0.1391], ["Lu", 0.2706, 0.2462, 0.3881], ["O", 0.6291, 0.9036, 0.9793], ["O", 0.1454, 0.387, 0.3413], ["O", 0.6587, 0.3067, 0.7574], ["O", 0.6988, 0.5119, 0.1946], ["Lu", 0.0455, 0.4074, 0.8911], ["O", 0.1829, 0.5536, 0.842], ["O", 0.8972, 0.6573, 0.2273], ["Lu", 0.302, 0.6665, 0.7027], ["O", 0.1991, 0.1172, 0.4982], ["O", 0.2204, 0.6259, 0.52], ["O", 0.4272, 0.1581, 0.0316], ["O", 0.169, 0.9308, 0.2671], ["O", 0.1984, 0.3332, 0.0158], ["O", 0.8782, 0.9564, 0.3017], ["O", 0.6538, 0.0795, 0.1464], ["Lu", 0.294, 0.2156, 0.9032], ["O", 0.5831, 0.5958, 0.3888], ["Mg", 0.7906, 0.0688, 0.6556], ["O", 0.6587, 0.5645, 0.9181], ["O", 0.1284, 0.2534, 0.8095], ["Lu", 0.575, 0.3975, 0.9174], ["O", 0.4508, 0.5391, 0.6197], ["Mg", 0.3081, 0.0748, 0.6218], ["O", 0.0683, 0.8222, 0.505], ["Mg", 0.7683, 0.9269, 0.4431], ["Lu", 0.2436, 0.5473, 0.3236], ["Mg", 0.0527, 0.6555, 0.5638], ["O", 0.1905, 0.3498, 0.5759], ["Mg", 0.2447, 0.7798, 0.1621], ["O", 0.6197, 0.2544, 0.3294], ["Lu", 0.5884, 0.0819, 0.9511], ["O", 0.6397, 0.038, 0.7543], ["O", 0.3934, 0.4003, 0.8519], ["Lu", 0.5549, 0.1803, 0.6588], ["O", 0.953, 0.5372, 0.4951], ["O", 0.7258, 0.5872, 0.6184], ["Lu", 0.5254, 0.2575, 0.163], ["O", 0.7429, 0.4071, 0.4519], ["O", 0.4722, 0.4236, 0.0794], ["O", 0.2001, 0.0568, 0.9727], ["O", 0.9622, 0.7088, 0.7044], ["O", 0.9233, 0.1345, 0.737], ["O", 0.4485, 0.7148, 0.8129], ["Lu", 0.7752, 0.5829, 0.3669], ["O", 0.6147, 0.918, 0.3403], ["O", 0.4052, 0.4378, 0.3157], ["O", 0.1382, 0.7033, 0.292], ["O", 0.9033, 0.3946, 0.7786], ["O", 0.8468, 0.9174, 0.6168], ["Lu", 0.2897, 0.0547, 0.1502], ["Lu", 0.5452, 0.0834, 0.3942], ["Lu", 0.971, 0.796, 0.3394], ["Lu", 0.0788, 0.1977, 0.6365], ["O", 0.1851, 0.7962, 0.7705], ["O", 0.3707, 0.6559, 0.0826], ["Lu", 0.8371, 0.4423, 0.6156], ["Mg", 0.2433, 0.9404, 0.8495], ["O", 0.112, 0.7658, 0.0462], ["Lu", 0.3011, 0.4967, 0.0032], ["O", 0.1668, 0.0308, 0.7179], ["Lu", 0.4714, 0.7962, 0.9907], ["O", 0.6618, 0.2675, 0.015], ["O", 0.672, 0.7896, 0.7368], ["O", 0.7108, 0.1065, 0.506], ["Lu", 0.5084, 0.8904, 0.7054], ["Mg", 0.057, 0.4042, 0.4799], ["O", 0.9598, 0.565, 0.9911], ["Lu", 0.5176, 0.5707, 0.2001], ["O", 0.7914, 0.0871, 0.9251], ["O", 0.4044, 0.1449, 0.2834], ["Mg", 0.4905, 0.8238, 0.263], ["O", 0.9681, 0.0453, 0.0893], ["O", 0.3833, 0.1932, 0.7333], ["O", 0.3852, 0.8905, 0.138], ["O", 0.9413, 0.2832, 0.5276], ["Lu", 0.5992, 0.6161, 0.7472], ["O", 0.833, 0.8066, 0.0298], ["O", 0.4506, 0.2837, 0.5274], ["O", 0.9205, 0.2331, 0.2523], ["Lu", 0.0207, 0.1053, 0.9071], ["Lu", 0.0302, 0.8985, 0.6783], ["Lu", 0.7859, 0.6163, 0.0614], ["O", 0.9807, 0.908, 0.8674], ["O", 0.599, 0.7441, 0.1497], ["O", 0.4676, 0.0294, 0.5648], ["Mg", 0.0299, 0.0616, 0.2534], ["O", 0.3875, 0.7945, 0.5784], ["O", 0.9484, 0.2742, 0.9923], ["Lu", 0.0557, 0.6957, 0.8735]]}, "structure_after_r2scan": {"lattice_angstrom": [[10.957, -0.335, 0.015], [-0.335, 11.726, -0.117], [0.015, -0.117, 11.313]], "sites_fractional": [["Mg", 0.4974, 0.6418, 0.505], ["O", 0.4045, 0.6929, 0.3643], ["O", 0.1499, 0.5081, 0.1393], ["Lu", 0.0897, 0.325, 0.1694], ["Lu", 0.8055, 0.1886, 0.1007], ["Mg", 0.014, 0.8975, 0.0487], ["O", 0.1669, 0.1732, 0.2304], ["Lu", 0.5633, 0.3937, 0.4128], ["Lu", 0.3632, 0.3709, 0.6654], ["O", 0.413, 0.9305, 0.8722], ["Lu", 0.8186, 0.2502, 0.4075], ["O", 0.8355, 0.7461, 0.4447], ["Mg", 0.8015, 0.24, 0.8095], ["Lu", 0.7814, 0.9062, 0.8697], ["Lu", 0.2704, 0.7745, 0.4731], ["Lu", 0.7379, 0.9067, 0.1595], ["Mg", 0.7922, 0.7449, 0.6214], ["Mg", 0.0436, 0.6276, 0.1209], ["Lu", 0.2778, 0.2505, 0.3782], ["O", 0.6289, 0.9088, 0.9863], ["O", 0.1629, 0.3959, 0.3489], ["O", 0.6546, 0.3065, 0.7363], ["O", 0.7168, 0.5167, 0.1894], ["Lu", 0.0393, 0.4099, 0.9008], ["O", 0.1716, 0.5569, 0.852], ["O", 0.9116, 0.673, 0.2229], ["Lu", 0.2913, 0.6436, 0.7211], ["O", 0.1888, 0.1538, 0.506], ["O", 0.2005, 0.6225, 0.5434], ["O", 0.4166, 0.1533, 0.0307], ["O", 0.1189, 0.9288, 0.2072], ["O", 0.2217, 0.3398, 0.0244], ["O", 0.8806, 0.9519, 0.3073], ["O", 0.652, 0.0689, 0.1596], ["Lu", 0.2885, 0.2189, 0.9017], ["O", 0.601, 0.5747, 0.3883], ["Mg", 0.7784, 0.0599, 0.6388], ["O", 0.6722, 0.5588, 0.9075], ["O", 0.1147, 0.2498, 0.8273], ["Lu", 0.5858, 0.3934, 0.9048], ["O", 0.4482, 0.5364, 0.637], ["Mg", 0.2929, 0.0809, 0.6134], ["O", 0.0886, 0.833, 0.5038], ["Mg", 0.7729, 0.9005, 0.4354], ["Lu", 0.2602, 0.5528, 0.2887], ["Mg", 0.0318, 0.6739, 0.5594], ["O", 0.185, 0.3805, 0.6212], ["Mg", 0.2326, 0.7913, 0.1647], ["O", 0.6356, 0.2611, 0.2978], ["Lu", 0.5771, 0.0763, 0.9512], ["O", 0.6306, 0.047, 0.7476], ["O", 0.3969, 0.3935, 0.8507], ["Lu", 0.5488, 0.173, 0.6346], ["O", 0.9491, 0.5392, 0.4988], ["O", 0.7113, 0.5912, 0.626], ["Lu", 0.5019, 0.2799, 0.1535], ["O", 0.7491, 0.4062, 0.4544], ["O", 0.486, 0.4409, 0.0641], ["O", 0.1842, 0.0547, 0.9742], ["O", 0.9474, 0.723, 0.7028], ["O", 0.9135, 0.1284, 0.7256], ["O", 0.4229, 0.6639, 0.8697], ["Lu", 0.7998, 0.5796, 0.3648], ["O", 0.6232, 0.9062, 0.3375], ["O", 0.4166, 0.4159, 0.2886], ["O", 0.1659, 0.7113, 0.3032], ["O", 0.901, 0.3822, 0.7799], ["O", 0.8346, 0.9158, 0.6045], ["Lu", 0.2818, 0.0509, 0.1453], ["Lu", 0.5719, 0.082, 0.338], ["Lu", 0.9996, 0.8113, 0.3297], ["Lu", 0.0725, 0.2208, 0.6433], ["O", 0.1873, 0.7925, 0.7601], ["O", 0.3625, 0.6468, 0.1249], ["Lu", 0.8261, 0.4498, 0.6249], ["Mg", 0.2322, 0.9402, 0.8487], ["O", 0.1188, 0.7631, 0.0332], ["Lu", 0.3138, 0.5084, 0.9921], ["O", 0.1639, 0.0323, 0.7189], ["Lu", 0.467, 0.7936, 0.005], ["O", 0.6448, 0.2622, 0.0127], ["O", 0.6605, 0.7983, 0.7487], ["O", 0.6989, 0.1216, 0.4972], ["Lu", 0.5009, 0.9019, 0.706], ["Mg", 0.0824, 0.4354, 0.4978], ["O", 0.9495, 0.5693, 0.9791], ["Lu", 0.5353, 0.5678, 0.2024], ["O", 0.7839, 0.1019, 0.9208], ["O", 0.4051, 0.1446, 0.2777], ["Mg", 0.4938, 0.8073, 0.2681], ["O", 0.9246, 0.0386, 0.0859], ["O", 0.3812, 0.1909, 0.7299], ["O", 0.3841, 0.8891, 0.157], ["O", 0.9478, 0.3054, 0.5349], ["Lu", 0.5864, 0.6268, 0.7626], ["O", 0.8414, 0.8081, 0.0215], ["O", 0.4471, 0.2837, 0.5141], ["O", 0.9226, 0.2242, 0.2556], ["Lu", 0.0034, 0.1089, 0.9078], ["Lu", 0.0257, 0.9055, 0.6718], ["Lu", 0.7845, 0.6283, 0.0554], ["O", 0.9846, 0.9175, 0.8648], ["O", 0.6064, 0.74, 0.145], ["O", 0.444, 0.0131, 0.5661], ["Mg", 0.0088, 0.0674, 0.2405], ["O", 0.4185, 0.76, 0.6068], ["O", 0.9601, 0.281, 0.0181], ["Lu", 0.045, 0.6996, 0.8673]]}, "run_times": ["r²SCAN and HSE06 on the channel's crystal in our DFT code (8 atoms): 8 s on 16 vCPUs (Intel Xeon).", "melt, quench and vibrations of the glass with PET-MAD, 6 runs (108 atoms): 1,909 to 2,036 s each on 4 vCPUs (AMD EPYC).", "r²SCAN relaxation of the glass in our DFT code, 6 runs (108 atoms): 130 to 658 s each on 16 vCPUs (AMD EPYC, Intel Xeon).", "levels of the glass in our DFT code, once with HSE06 and twice with dielectric-dependent PBE0, 6 runs (108 atoms): 650 to 868 s each on 16 vCPUs (AMD EPYC, Intel Xeon).", "melt and quench of the insulator on the channel with PET-MAD, 10 runs (281 atoms): 825 to 1,439 s each on 16 vCPUs (AMD EPYC, Intel Xeon).", "r²SCAN relaxation of the stack in our DFT code, 10 runs (377 atoms): 277 to 1,169 s each on 16 vCPUs (Intel Xeon)."]}